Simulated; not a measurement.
{"formula": "Tm2CdGe2", "space_group": "P4/mbm", "property": "plasma frequency and Fermi velocity", "method": {"name": "r²SCAN", "program": "Our DFT code and BoltzTraP2 26.3.1", "known_error": "In our tests on 28 metals, its plasma frequencies missed the measured ones by 13% in the median and were mostly too high, most of all in the magnets Fe and FeSn, at 1.7 and 2.6 times the measured."}, "notes": ["BoltzTraP2 interpolated the bands from 252 irreducible k-points. The sums over the Fermi surface are at 300 K, without spin–orbit coupling. The plasma frequency is Drude's, unscreened. All electrons are taken to have one mean free path λ, which isn't calculated. Correlations that make electrons heavier are left out.", "The remaining notes are on the crystal's structure and ground state.", "Tm is calculated as trivalent, with its 4f electrons held in the core, so their moment and levels are left out. Its PAW file is pslibrary's, regenerated with an added f projector that was set by agreement with VASP."], "values": {"plasma_frequency_eV": 3.12, "rms_fermi_velocity_1e5_m_per_s": 5.53, "resistivity_times_mean_free_path_1e-16_ohm_m2": 29.4, "lowest_plasma_frequency_eV": 2.85, "highest_plasma_frequency_eV": 3.6, "resistivity_times_mean_free_path_along_best_axis_1e-16_ohm_m2": 20.5, "resistivity_times_mean_free_path_along_worst_axis_1e-16_ohm_m2": 37.6}, "structure": {"cell": {"a": 7.195, "c": 4.122}, "sites": [["Tm", "4g", 0.178, 0.678, 0], ["Cd", "2b", 0, 0, 0.5], ["Ge", "4h", 0.3779, 0.8779, 0.5]], "relaxed_in": "r²SCAN", "starting_structure": "a calculated one from the Materials Project"}, "ground_state": {"method": "r²SCAN", "program": "our DFT code", "energy_above_hull_meV_per_atom": 0, "magnetic_order_without_4f_moments": "none"}, "notes_on_the_results": {"notes": ["The plasma frequency is 2.85 eV in the ab plane and 3.60 along c, with a root mean square of 3.12. On their own k-mesh, these sums have 0.26 states per eV and atom at the Fermi level.", "The resistivity times λ is 37.6 × 10⁻¹⁶ Ω m² in the ab plane and 20.5 along c, with a harmonic mean of 29.4."]}, "run_times": {"this_property": ["Our DFT code, r²SCAN single point with band energies (10 atoms, 216 k-points, bands at 48 k-points): 19 s on 4 vCPUs (AMD EPYC).", "Our DFT code, r²SCAN single point with band energies, 4 runs (10 atoms, 216 k-points): from 11 s (bands at 110 k-points) to 30 s (bands at 252 k-points) on 16 vCPUs, summing to 78 s.", "BoltzTraP2, band interpolation and Boltzmann transport, 3 runs (10 atoms): from 6 s (6 bands, 48 irreducible k-points) to 7 s (7 bands, 252 irreducible k-points) on 4 vCPUs (AMD EPYC), summing to 19 s.", "Together these used 23 vCPU-minutes."]}}